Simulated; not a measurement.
{"formula": "InP", "space_group": "F-43m", "property": "point defect", "of": {"defect": "As on P's site"}, "method": {"name": "r²SCAN+rVV10 supercell at one k-point, searched from several starting structures in PBEsol, corrected for its size, and set against HSE06's band edges, with the energies of the states that are stable or nearly so from a larger supercell of 128 atoms", "program": "VASP 6.6.1, with our DFT code for the band edges and the permittivity, and pydefect 0.10.1 for the correction", "known_error": "This sort of defect wasn't checked systematically, but donors' levels deeper than 0.1 eV were 0.4 eV from measured ones on average, and anion vacancies' 0.6 eV; formation energies were 0.5 eV off for Schottky and Frenkel pairs, nearly all in halides, and a like calculation of neutral oxygen vacancies was 0.8 eV off; those tests had no larger supercell."}, "notes": ["Charges from +2 to −2 were calculated, in a supercell of 54 atoms whose images lie 12.5 Å apart. There, at one mean-value k-point, away from Γ, VASP relaxed 17 defect structures with PBEsol, and then, with r²SCAN+rVV10, the best at each charge that the defect held. A relaxation stops, often at its first step in the second functional, once it is predicted to gain under 4 meV more in the first or 8 meV in the second, and that gain is counted. One that runs out of steps may have up to 50 meV left. The size correction (after Kumagai and Oba) uses a static permittivity of 12.5.", "An electron that might trap itself beside it wasn't sought. Only the nearest neighbours are listed, so longer bonds may be left out."], "caution": "Some of these results are doubtful; see the notes after them.", "values": {"host_band_gap_eV": 1.42, "stable_charges": [0], "transition_levels": [], "formation_energy_with_fermi_level_at_valence_band_top_eV": {"0": 0.02}, "formation_energy_with_fermi_level_in_mid_gap_eV": 0.02, "growth_for_these_energies": {"favours_the_defect": "most", "chemical_potentials_from_elements_at_0_K_eV": {"As": -0.01, "P": 0.0}, "in_equilibrium_with": ["solid InAs from the Materials Project"]}}, "structure": {"cell": {"a": 5.886}, "sites": [["In", "4a", 0, 0, 0], ["P", "4c", 0.25, 0.25, 0.25]], "relaxed_in": "r²SCAN+rVV10", "starting_structure": "a measured one from the Crystallography Open Database"}, "ground_state": {"method": "r²SCAN+rVV10", "program": "our DFT code", "energy_above_hull_meV_per_atom": 0, "magnetic_order": "none"}, "notes_on_the_results": {"notes": ["Aligned by the mean electrostatic potential, HSE06's valence-band top lies 0.23 eV below r²SCAN+rVV10's, and its conduction-band bottom 0.12 eV above r²SCAN+rVV10's, whose gap is 1.06 eV with the supercell's settings. Unless it is said below, a deep level stays put while those edges move, so its depth changes by that edge's shift.", "With r²SCAN+rVV10, VASP also relaxed the states that are stable or nearly so in a larger supercell, of 128 atoms whose images lie 16.6 Å apart, and corrected them likewise. That changed their energies by −0.01 eV at 0. The results include those changes, while the structures and any other state's energy are the first cell's. Counting from the valence-band top, the first cell alone gave no level in the gap.", "The defect is neutral at every Fermi level, with no level in the gap.", "At a charge of 0, it has 4 In at 2.60 Å, where P had 4 In at 2.55 Å.", "With the Fermi level at the valence-band top, the formation energy is 1.43 eV at a charge of +2. By these runs that charge is never stable, and in a larger cell the defect may not keep it.", "The functionals r²SCAN+rVV10, HSE06 and DD-RSH-CAM agree that this defect stays neutral, with no donor or acceptor level. These results aren't independent: each hybrid starts from r²SCAN+rVV10's structures and spins and tries no other charge, and r²SCAN+rVV10 takes HSE06's band edges.", "The remaining notes are on the crystal's structure and ground state.", "At its size, the gap in r²SCAN+rVV10 is typically 20 to 40% too narrow, by our tests, and can be under half the real one."]}, "run_times": {"this_property": ["Our DFT code, r²SCAN single point, 2 runs (2 atoms): 2 s (6×6×6 k-mesh) and 3 s (9×9×9 k-mesh) on 4 vCPUs (Intel Xeon).", "Our DFT code, r²SCAN single point with band energies, 3 runs (2 atoms): from 4 s (7×7×7 k-mesh, bands at 4 k-points) to 7 s (6×6×6 k-mesh, bands at 45 k-points) on 4 vCPUs, summing to 17 s.", "Our DFT code, HSE06 single point with band energies (2 atoms, 7×7×7 k-mesh, bands at 2 k-points): 11 s on 16 vCPUs (AMD EPYC).", "Our DFT code, r²SCAN DFPT Γ-point phonons, permittivity and Born charges with their ground state (2 atoms, 432 k-points, 2,000-point k-mesh for the density and further k-points of its own for the field's response): 14 s on 4 vCPUs (AMD EPYC).", "pydefect, finite-size charge corrections, 14 runs: 1 to 3 s each on 4 vCPUs (AMD EPYC), summing to 30 s.", "Its runs, timed or not, include those on the perfect crystal, and any on an element, but not those behind its hull of competing phases."]}}